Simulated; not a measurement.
{"formula": "BiVO4", "space_group": "I4_1/a", "property": "point defect", "of": {"defect": "N on O's site"}, "method": {"name": "r²SCAN supercell at one k-point, searched from several starting structures in PBEsol, relaxed in VASP, given its energies by single points in our DFT code, corrected for its size, and set against HSE06's band edges", "program": "VASP 6.6.1 for the supercells' structures, with our DFT code for their energies, our DFT code for the band edges and the permittivity, and pydefect 0.10.1 for the correction", "known_error": "Twenty-four acceptors' levels were 0.26 eV from measured ones on average, and mostly too deep; formation energies were 0.5 eV off for Schottky and Frenkel pairs, nearly all in halides, and a like calculation of neutral oxygen vacancies was 0.8 eV off. All those tests but the oxygen vacancies' had VASP's energies for the supercells, and not our DFT code's. The cells weren't relaxed again in our DFT code, which would usually change the energies only slightly. A capture's relaxation and emission peak are more sensitive to that."}, "notes": ["Charges from +3 to −1 were calculated, in a supercell of 60 atoms whose images lie 10.0 Å apart. There, at one mean-value k-point, away from Γ, VASP relaxed 15 defect structures with PBEsol, and then, with r²SCAN, the best at each charge that the defect held. A relaxation stops, often at its first step in the second functional, once it is predicted to gain under 4 meV more in the first or 8 meV in the second, and that gain is counted. One that runs out of steps may have up to 50 meV left. The size correction (after Kumagai and Oba) uses a static permittivity of 67 to 90 by axis.", "The remaining notes are on the crystal's structure and ground state.", "With spin–orbit coupling a gap in r²SCAN is usually too narrow, so it needn't be nearer the real one than the gap without."], "caution": "Some of these results are doubtful; see the notes after them.", "structure": {"origin_choice": 2, "cell": {"a": 5.121, "c": 11.621}, "sites": [["Bi", "4a", 0, 0.25, 0.125], ["V", "4b", 0, 0.25, 0.625], ["O", "16f", 0.1391, 0.0011, 0.7037]], "relaxed_in": "r²SCAN", "starting_structure": "a measured one from the Crystallography Open Database"}, "values": {"host_band_gap_eV": 3.29, "stable_charges": null, "transition_levels": [{"charges": "+3/+2", "above_valence_band_eV": null, "below_conduction_band_eV": null}, {"charges": "+2/+1", "above_valence_band_eV": null, "below_conduction_band_eV": null}, {"charges": "+1/-1", "above_valence_band_eV": null, "below_conduction_band_eV": null}], "formation_energy_with_fermi_level_at_valence_band_top_eV": {"+3": null, "+2": null, "+1": null, "0": 3.45, "-1": 4.49}, "formation_energy_with_fermi_level_in_mid_gap_eV": null, "growth_for_these_energies": {"favours_the_defect": "most", "chemical_potentials_from_elements_at_0_K_eV": {"N": -1.03, "O": -2.37}, "in_equilibrium_with": ["elemental Bi", "N₂ gas at 1000 K and 1 bar", "solid V₅O₉"]}, "unpaired_electrons": {"+3": null, "+2": null, "+1": 0, "-1": 0}, "capture_of_a_carrier": {"charge_before": 0, "captures": "electron", "zero_phonon_line_eV": 2.25, "relaxation_energy_eV": 0.95, "mean_phonon_energy_meV": 61, "huang_rhys_factor": null, "classical_barrier_to_nonradiative_capture_eV": null, "emission_peak_if_radiative_eV": 1.3, "emission_width_at_300_K_eV": 0.62}}, "ground_state": {"method": "r²SCAN", "program": "our DFT code", "energy_above_hull_meV_per_atom": 0, "magnetic_order": "none"}, "notes_on_the_results": {"notes": ["Aligned by the mean electrostatic potential, HSE06's valence-band top lies 0.46 eV below r²SCAN's, and its conduction-band bottom 0.42 eV above r²SCAN's, whose gap is 2.41 eV with the supercell's settings. These values leave out spin–orbit coupling, which narrows the ground state's gap by 0.14 eV. Unless it is said below, a deep level stays put while those edges move, so its depth changes by that edge's shift.", "The formation energies and levels are from single points in our DFT code with r²SCAN, at the same k-point, on the structures that VASP relaxed: the perfect cell's and the defect's at charges of +3, +2, +1, 0 and −1, and also as the trapped hole distorts it. The elements' energies are our DFT code's too, as the chemical potentials are. The structures, the spins, the orbitals that decide which states count and the relaxation that follows a capture are VASP's. So are r²SCAN's own gap and band edges above, and the energy by which the perfect crystal traps a carrier, which therefore compares only roughly with the energies here.", "At a charge of −1, it has 1 V at 1.73 Å, where O had 1 V at 1.72 Å. At a charge of +2, with one unpaired electron and 57% of the atoms' spin on one N, it has 1 O at 1.33 Å and 1 V at 1.87 Å, where O had 1 V at 1.72 Å, and lies 1.3 Å off the site, and one V atom has moved 0.7 Å away from the defect's site. At a charge of +3, it has 2 O at 1.41 Å, where O had 1 V at 1.72 Å (of which 1 V is now 1.97 Å away), and lies 1.4 Å off the site, and one O atom has moved 0.8 Å towards the defect's site.", "At a charge of 0 the defect can capture an electron from the conduction-band bottom, which frees 2.25 eV. The atoms then move, by 3.1 amu^½ Å in mass-weighted distance, and give 0.95 eV to phonons, so the emission peaks at 1.30 eV. Of that relaxation, 0.31 eV is the correction for the cell's size, mostly for the ions' polarisation beyond it. The motion and its forces are only those within the cell. By the forces that set off that motion, the phonons' mean energy is 61 meV. That makes the band 0.57 eV wide at half its height in the cold, and 0.62 eV at 300 K. The classical barrier to capture and the Huang–Rhys factor are too sensitive to the small forces that were left on the initial structure to be given. Any error in HSE06's gap passes into these energies. This capture is at the level (0/−1), 1.04 eV above the valence-band top and 2.25 eV below the conduction-band bottom. That isn't among the levels above, since the state at a charge of 0 misses being stable by 0.40 eV where it comes nearest. In that state, with one unpaired electron and 60% of the atoms' spin on one N, it has 1 V at 1.84 Å, where O had 1 V at 1.72 Å. Stiff modes rule the phonons' mean energy, so a Huang–Rhys factor made from it would be a lower bound. The electron is taken from its band's edge, though by this method it first traps itself in this crystal, by 0.42 eV, which would lower the zero-phonon line by as much. In our tests in GaN, this method's emission peaks were 0.15 to 0.9 eV too low.", "The closed shell at a charge of +1 came out unstable beside a stable open one, from whose structure it wasn't started. So a lower form or spin of it may have been missed, and its energy and levels aren't settled. That charge may be the lowest in mid-gap, so the energy there isn't settled.", "These numbers aren't settled, and are only for information. With the Fermi level at the valence-band top, the formation energy came out at 2.05 eV at a charge of +1.", "N₂ and O₂ are taken as no richer than at 1000 K and 1 bar, and all else is at 0 K. With the Fermi level near enough to the valence-band top its energy is below zero, so it would form until it had pushed the Fermi level back.", "Its structure at a charge of +1 isn't described here, and may differ by bonds that are broken or made. No charge more positive than +3 was calculated, though it may reach one, so a level may be missing, and the formation energy too high. Only the nearest neighbours are listed, so longer bonds may be left out. In such a compound of Bi and V, HSE06's gap may be too wide as well as too narrow, and the levels' depths err with it. The edges' error also passes into the formation energies of charged states, and of those with a shallow or localised carrier.", "With two or more holes, this defect may have a lower structure than the search found, since the atoms around it can then bond or move in more ways than were tried. So the values that this is likeliest to change aren't given, and the others are for the structures that were found.", "The remaining notes are on the crystal's structure and ground state.", "The crystal's relaxation began in space group C2/c with 12 atoms in the primitive cell, and ended within 0.03 Å of the higher symmetry of space group I4_1/a.", "Without spin–orbit coupling, a wide gap in r²SCAN of an oxide of Bi is typically within about 10% of the measured edge of absorption."]}, "run_times": {"this_property": ["Our DFT code, r²SCAN single point, 8 runs: from 6 s (12 atoms, 75 k-points) to 60 s (60 atoms, 1 k-point, spin-polarised) on 4 vCPUs, summing to 3.6 min.", "Our DFT code, HSE06 single point with band energies (12 atoms, 75 k-points, bands at 5 k-points): 73 s on 16 vCPUs (AMD EPYC).", "Our DFT code, r²SCAN single point with band energies, 2 runs (12 atoms, 128 k-points): 7 s (bands at 4 k-points) and 25 s (bands at 15 k-points) on 4 vCPUs.", "Our DFT code, r²SCAN DFPT Γ-point phonons, permittivity and Born charges with their ground state (12 atoms, 128 k-points, further k-points of its own for the field's response): 29 s on 16 vCPUs (AMD EPYC).", "Our DFT code, r²SCAN DFPT Γ-point phonons with their ground state (12 atoms, 432 k-points): 52 s on 16 vCPUs (Intel Xeon).", "pydefect, finite-size charge corrections, 26 runs: 1 to 3 s each on 4 vCPUs, summing to 65 s.", "Its runs, timed or not, include those on the perfect crystal, and any on an element, but not those behind its hull of competing phases."]}}